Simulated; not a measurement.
{"formula": "CaZn5", "space_group": "Cmcm", "property": "orbital make-up of the electronic states", "method": {"name": "r²SCAN, with Löwdin's projections of the states", "program": "our DFT code", "known_error": "In our tests on 61 crystals, our DFT code and VASP agreed within 0.05 eV on a centre and 1 point on a share nine times in ten, but another choice of orbitals often changes a share by 10 to 60% of itself, and typically moves a centre by 0.1 eV, or by 0.3 for an early metal's d and 0.7 for a metal's p."}, "notes": ["Our DFT code projects the states on free atoms' orbitals, made orthogonal by Löwdin's method, and our own script averages over energy, so counts and shares are approximate.", "A shell's centre is the mean energy of the middle 80% of its filled states, over all its element's atoms, and its marks are the means around their 10% and 90% points. Its count includes its share of the bonds, so a formally empty shell has one too.", "In our tests against measurement (in arXiv:1505.05245 and arXiv:2007.11150), r²SCAN put the d states of Zn and Cd 1.6 to 3.2 eV too high.", "Energies are from the Fermi level, and states are counted down to −17 eV. A shell may have gaps between its marks, so its centre is a mean and needn't be a level. Weight in a distant band can pull a mark far out, and the centre too.", "Densities of states are of both spins, and are converged to about 5%, except beside narrow peaks and in dips. Those at the Fermi level are averaged over about 0.1 eV, so beside a steep edge they take in its tail.", "The empty d shell of Ca is projected on for the shares, and not for the counts.", "The d shell of Ca is wide enough to take in part of the neighbours' states, so its weight at the Fermi level can be too high."], "caution": "Some of these results are doubtful; see the notes after them.", "structure": {"cell": {"a": 9.964, "b": 8.39, "c": 5.093}, "sites": [["Ca", "4c", 0, 0.181, 0.25], ["Zn", "4c", 0, 0.5663, 0.25], ["Zn", "8e", 0.2795, 0, 0], ["Zn", "8g", 0.1836, 0.7699, 0.25]], "relaxed_in": "r²SCAN", "starting_structure": "a calculated one from the Alexandria database"}, "values": {"filled_shells": {"Zn 3d": {"electrons_per_atom": 10.0, "centre_eV": -7.63, "lower_mark_eV": -8.3, "upper_mark_eV": -7.0}}, "states_at_the_fermi_level_per_eV_per_atom": 0.35, "mean_states_per_eV_per_atom_in_ranges_from_the_fermi_level": {"−1.5 to 0 eV": 0.36, "−0.3 to 0 eV": 0.34, "0 to 0.3 eV": 0.32, "0 to 1.5 eV": 0.24}, "shares_at_the_fermi_level_percent": {"Ca 3d": 27, "Zn 3d": 2, "the rest": 71}, "states_at_the_fermi_level_per_eV_per_atom_of_its_element": {"Ca 3d": 0.57, "Zn 3d": 0.006}}, "ground_state": {"method": "r²SCAN", "program": "our DFT code", "energy_above_hull_meV_per_atom": 18, "magnetic_order": "none"}, "notes_on_the_results": {"notes": ["Within 1.5 eV of the Fermi level the density of states, per eV and atom and averaged over about 0.1 eV, is highest (0.41) at −0.60 eV. Within 1.5 eV of the Fermi level it is lowest (0.16) at +0.80 eV.", "The rest of the states lies in shells that aren't named, such as most elements' outer s, or in no orbital, as between the atoms. At the Fermi level it is so large that the named shells are a poor description. Most metals' empty p shells aren't projected on, so their neighbours' counts and shares take in part of that weight.", "The remaining notes are on the crystal's structure and ground state.", "The crystal lies 18 meV per atom above another structure of this formula, one from the Materials Project in space group P6/mmm."]}, "run_times": {"this_property": ["Our DFT code, r²SCAN single point with density of states, 2 runs (12 atoms, 252 k-points, 1,300-point k-mesh for the density of states): 39 to 64 s each on 16 vCPUs (Intel Xeon).", "Of these, the runs added for the analysis of the shells (methods run: r²SCAN) used 10 vCPU-minutes.", "Of these, the runs added for the analysis of the Fermi level (methods run: r²SCAN) used 17 vCPU-minutes.", "A calculation may also rest on runs that weren't added for it."]}}